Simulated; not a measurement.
{"property": "capture of carriers at a defect's level", "host": "wurtzite AlN", "formula": "AlN", "space_group": "P6_3mc", "defect": "a vacancy of N next to an interstitial H", "symbol": "v_N–H_i", "level": "(+1/0)", "series": ["Capture at the levels of v_N–H_i in wurtzite AlN", "Capture at the (+1/0) level of v_N in wurtzite AlN, alone and with a neighbouring defect", "Capture at the (+1/0) level of H_i in wurtzite AlN, alone and with a neighbouring defect"], "method": "Every value is calculated by DFT, and not measured, in our plane-wave PAW DFT code. Each is under its method's name: the screened hybrid HSE06; DD-r²SCAN, which is r²SCAN with a share of 1/ε∞ = 0.236 of unscreened exact exchange; the middle-range hybrid HISS; or plain r²SCAN, whose gap is too narrow. The cell has 160 sites, on r²SCAN's lattice, with one mean-value k-point and smooth cutoffs centred on 480 eV (HSE06 and HISS) and 510 eV (DD-r²SCAN and r²SCAN). Each charge's start came from a search of many sites, shapes and spins in r²SCAN and HSE06, on an earlier build. HSE06 relaxed those starts. To find two states that a downhill path joins, one charge's structure is then given the other charge and relaxed. Each method relaxed both states at those spins, and followed each along the line through the minima, with closed shells kept unpolarised. Lower electronic states were searched for at both minima's structures, and not at the other points. The points take a looser SCF tolerance than the default, which moved a test's energy by under 0.2 meV. Where the carrier leaves its orbital on the defect, the difference of the two curves is extended as a straight line. Levels have Kumagai and Oba's correction (Phys. Rev. B 89, 195205), and count from that method's own band edges. The ions beyond the cell are added, as a second vibration that a point charge displaces, to the relaxation energies, Huang–Rhys factors, light, barriers and cross-sections. Cross-sections follow Alkauskas, Yan and Van de Walle (Phys. Rev. B 90, 075202), on each method's anharmonic curves. All take HSE06's electron–phonon coupling with the bands within 26 meV of the edge, uncorrected for the cell's charge, and a point charge's Sommerfeld factor at HSE06's harmonic mean mass. That analysis is by our own code. There is no spin–orbit coupling, dispersion term, vibrational entropy or narrowing of the gap by vibrations.", "lab_check": {"result": "This kind missed most of the marks that were set before it was compared with measurements. Only its levels passed. The figures are HSE06's, mostly for Si, Ge and GaN, and no gate oxide or silicon nitride was checked.", "levels": "Passed in HSE06 and DD-r²SCAN, and missed in the other two. 55 of 57 were found, and missed by 0.13 eV on average (10% of the gap), and by up to 0.67. DD-r²SCAN's missed by 0.13, HISS's by 0.18 and r²SCAN's by 0.28. Differences within a host missed by 0.14 eV, which is 90% of their mean size, though those over 0.2 eV had the right sign in 93% of pairs. The only three in oxides (Ga₂O₃ and ZnO) were all about 0.4 eV too shallow (34 to 71% of their depth). HSE06's gaps of GaN and AlN are 8% too narrow, and the other hybrids' 5 to 16% too wide. Oxides' gaps may be further off.", "relaxation_energies": "Missed. 20 were too large by 0.17 eV on average (53% of the measured mean), as an offset and not a factor, and the other hybrids' were larger still. In GaN about 0.07 eV of that comes from how the measured ones are defined. Changes within a host were good to 28%, and those over 0.1 eV had the right sign in 96% of pairs. Ten phonon energies were 37% too low, largely as they leave out the ions beyond the cell.", "light": "Missed. All 16 energies were too low, by 0.45 eV on average (17%; DD-r²SCAN's missed by 12% and HISS's by 11%) and by up to 1.3 in ZnO, though changes over 0.2 eV within a host all had the right sign. Ten widths in GaN were within 11% on average, but their order was unreliable.", "cross_sections": "Missed badly. 30 of 44 got a value. The 16 that release under three times their relaxation energy were off by a median factor of 10, and by up to 10⁵. The other 14 were off by a median factor of about 6,000, and by up to 10¹⁰ or more, nearly all too low, as were all 7 at attractive centres.", "barriers": "Missed. The cross-sections' own had a value for only 11, which missed by 0.02 eV on average, or as much as their size. Of the 16 classical barriers on the curves, 8 were under 0.1 eV, and the rest were 0.12 to 2.3 eV. So a high barrier or a small cross-section here doesn't show that the real capture is slow."}, "known_error": "A random sample, of 69 levels of 25 defects, was repeated in HSE06 in a cell about twice as large, at one k-point. In gaps over 2 eV the levels moved by 0.3% of the gap on average, the relaxation energies by 1.5% of their mean and the barriers by 5% of theirs. In narrower gaps those were 1.3%, 7% and 27%, the last mostly in a few cases. Cross-sections typically moved under twofold, but at worst by over 10⁵ (in Ge). By the later, fuller set of those repeats, about one in nine distances between the minima, and one in seven Huang–Rhys factors, moved by 10% or more. Searching 26 crossings in all coordinates changed their barriers by about 20% of their mean, and lowered 5 by over 0.1 eV. In a small cell, VASP's HSE06 repeated 172 sums of the two relaxation energies to 0.3% of their mean in the wider gaps, and to 0.5% in the narrower. In one more it ended in another electronic state, and was 55% higher. A barrier that rests on an extended curve is rough. Searching 61 defects again, with three times the random moves, found a lower state at 7 of their 183 stable charges (4%).", "definitions": "Q is the mass-weighted distance along the straight line from the higher charge's minimum (x = 0) to the lower's (x = 1). A charge's relaxation energy is its energy at the other's structure above its own minimum. Its phonon energy is from the cell's curvature along Q about that minimum, and its Huang–Rhys factor counts the phonons in its relaxation. A barrier on the curves is the least classical energy at which the two states meet, with the carrier at its band's edge. Tunnelling or a crossing off the line can make a real activation energy far lower, and a repulsive centre's field adds to it. Marcus's is (released − λ)²/4λ, for the mean relaxation energy λ, where the two are within twofold. A capture is inverted if it releases more than the final charge's relaxation energy. Light's energies are vertical ones, between the level and that band's edge. They're given where they lie in the gap and both charges keep the carrier on the defect, and don't show that it glows. A width is at half height, for a Gaussian. It takes one vibration along the line for all those in the cell, and so is narrower than they would give wherever soft and stiff ones both take part. A cross-section is for direct capture by many phonons alone, into one final structure, and is the coefficient over √(3kT/m), with the density-of-states mass. It leaves out capture through excited or hydrogen-like states, other vibrations, Auger capture and light, so a real one can be far larger. The carrier is taken to be in its band, though many oxides trap holes by themselves. A host's atom between the sites, with an empty site beside it, has sometimes just swung aside by about 1 Å, with its bonds whole. A small v is a vacancy.", "notes_with_values_in_HSE06_unless_they_name_another_method": ["Some of these results are doubtful; see the notes after them."], "band_gap_eV": {"HSE06": 5.59, "DD-r²SCAN": 6.65, "HISS": 6.62, "r²SCAN": 4.91}, "level_above_valence_band_eV": {"HSE06": 2.88, "DD-r²SCAN": 3.53, "HISS": 3.48, "r²SCAN": 2.4}, "distance_between_the_minima_u½Å": {"HSE06": 2.01, "DD-r²SCAN": 1.96, "HISS": 1.96, "r²SCAN": 1.98}, "longest_move_of_an_atom_Å": {"HSE06": 1.03, "DD-r²SCAN": 0.99, "HISS": 0.98, "r²SCAN": 1.01}, "part_of_each_relaxation_energy_from_ions_beyond_the_cell_eV": 0.2, "states": [{"charge": 1, "net_spin_μB": 1, "structure_in_HSE06": "One H lies between the sites, with 2 Al at 1.72 to 1.73 Å. A 4-fold site of N is empty, 0.73 Å from the H.", "relaxation_energy_eV": {"HSE06": 1.64, "DD-r²SCAN": 1.73, "HISS": 1.77, "r²SCAN": 1.62}, "phonon_energy_meV": {"HSE06": 67, "DD-r²SCAN": 69, "HISS": 69, "r²SCAN": 67}, "Huang_Rhys_factor": {"HSE06": 23.0, "DD-r²SCAN": 24.0, "HISS": 25.0, "r²SCAN": 23.0}}, {"charge": 0, "net_spin_μB": 0, "structure_in_HSE06": "One H lies between the sites, with 2 Al at 1.64 Å. A 4-fold site of N is empty, 1.75 Å from the H.", "relaxation_energy_eV": {"HSE06": 1.57, "DD-r²SCAN": 1.61, "HISS": 1.63, "r²SCAN": 1.55}, "phonon_energy_meV": {"HSE06": 67, "DD-r²SCAN": 68, "HISS": 68, "r²SCAN": 67}, "Huang_Rhys_factor": {"HSE06": 22.0, "DD-r²SCAN": 23.0, "HISS": 23.0, "r²SCAN": 22.0}}], "electron_capture": {"reaction": "v_N–H_i(+1) + e⁻ → v_N–H_i(0)", "centre": "attractive", "energy_released_eV": {"HSE06": 2.72, "DD-r²SCAN": 3.12, "HISS": 3.14, "r²SCAN": 2.5}, "Marcus's_barrier_eV": {"HSE06": 0.19, "DD-r²SCAN": 0.32, "HISS": 0.31, "r²SCAN": 0.13}, "emitted_light_eV": {"HSE06": 1.15, "DD-r²SCAN": 1.52, "HISS": 1.51, "r²SCAN": 0.95}, "its_width_at_0_K_eV": {"HSE06": 0.66, "DD-r²SCAN": 0.68, "HISS": 0.69, "r²SCAN": 0.65}, "absorbed_light_that_frees_the_carrier_eV": {"HSE06": 4.36, "DD-r²SCAN": 4.85, "HISS": 4.91, "r²SCAN": 4.12}, "doubts_on_the_cross_section": "With the coupling at v_N–H_i(+1) instead, HSE06 gives 2e-16 cm². An attractive centre often captures much faster through its hydrogen-like states.", "direct_multiphonon_cross_section_at_300_K_cm²": {"HSE06": 5.3e-15, "DD-r²SCAN": 1.1e-16, "HISS": 1.5e-16, "r²SCAN": 3.3e-14}, "its_range_among_the_hybrids_in_decades": 1.7, "in_HSE06": {"coupling_eV_per_u½Å": 0.25, "coupling_taken_at": "v_N–H_i(0)", "Sommerfeld_factor_at_300_K": 11.0, "coefficient_at_300_K_cm³_per_s": 1.1e-07, "cross_section_cm²": {"150 K": 7.2e-15, "450 K": 6.7e-15}, "its_activation_energy_near_300_K_eV": 0.0}}, "hole_capture": {"reaction": "v_N–H_i(0) + h⁺ → v_N–H_i(+1)", "centre": "neutral", "energy_released_eV": {"HSE06": 2.88, "DD-r²SCAN": 3.53, "HISS": 3.48, "r²SCAN": 2.4}, "barrier_rests_on_an_extended_curve_in": "HSE06, DD-r²SCAN, HISS and r²SCAN", "barrier_on_the_curves_eV": {"HSE06": "0.5 to 0.9, by where the extension begins", "DD-r²SCAN": "0.9 to 1.9, by where the extension begins", "HISS": "0.8 to 1.5, by where the extension begins", "r²SCAN": "0.2 to 0.3, by where the extension begins"}, "Marcus's_barrier_eV": {"HSE06": 0.25, "DD-r²SCAN": 0.52, "HISS": 0.47, "r²SCAN": 0.11}, "emitted_light_eV": {"HSE06": 1.23, "DD-r²SCAN": 1.8, "HISS": 1.71, "r²SCAN": 0.79}, "its_width_at_0_K_eV": {"HSE06": 0.59, "DD-r²SCAN": 0.64, "HISS": 0.66, "r²SCAN": 0.58}, "absorbed_light_that_frees_the_carrier_eV": {"HSE06": 4.44, "DD-r²SCAN": 5.13, "HISS": 5.1, "r²SCAN": 3.95}, "no_cross_section": "The curves give none."}, "agreement_between_methods": {"the_level_lies": {"in the gap's upper half": "HSE06, DD-r²SCAN and HISS", "in the gap's lower half": "r²SCAN"}, "the_electron's_capture_is": {"inverted": "HSE06, DD-r²SCAN, HISS and r²SCAN"}, "the_hole's_capture_is": {"inverted": "HSE06, DD-r²SCAN, HISS and r²SCAN"}, "range_of_λ_among_the_hybrids_as_percent_of_its_mean": 6}, "atoms_in_HSE06": {"orbital_that_takes_the_carrier": "By Löwdin's projections at x = 0.44 and one k-point, which can make like atoms differ, it has 27% on Al3 (mostly p), 23% on Al4 (mostly p) and 8% on H1 (mostly s), and 3% on the half of the atoms that is furthest from the defect.", "shortest_distances_between_a_vacancy's_neighbours_Å": ["Al–Al 3.17 → 3.00 (3.07 in the perfect crystal)", "Al–Al 3.30 → 3.07 (3.11 in the perfect crystal)", "Al–Al 3.37 → 3.15 (3.07 in the perfect crystal)", "Al–Al 3.37 → 3.16 (3.11 in the perfect crystal)", "Al–Al 3.39 → 3.15 (3.07 in the perfect crystal)", "Al–Al 3.40 → 3.17 (3.11 in the perfect crystal)"], "columns": "atom | place at x = 0, in Å from the defect's middle | move to x = 1, in Å | moments at x = 0 and 1, in μB | Bader charges likewise", "nearest_atoms": ["H1 | -0.28 -0.17 0.17 | -0.71 -0.40 0.63 | 0.08 0.00 | -0.91 -0.95", "Al1 | 0.21 -1.79 0.50 | -0.01 0.13 -0.03 | 0.05 0.00 | 2.45 2.40", "Al2 | -1.43 1.08 0.49 | 0.10 -0.08 -0.03 | 0.05 0.00 | 2.45 2.39", "Al3 | 1.94 1.14 0.36 | -0.12 -0.07 -0.01 | 0.24 0.00 | 2.04 1.70", "Al4 | 0.35 0.22 -2.23 | -0.04 -0.03 0.14 | 0.19 0.00 | 2.19 1.89", "N1 | -1.29 1.07 2.34 | 0.01 0.04 0.03 | 0.01 0.00 | -2.48 -2.47", "Al5 | -2.85 -1.64 0.42 | 0.08 0.05 -0.01 | 0.01 0.00 | 2.49 2.49", "N2 | 1.80 -2.50 -0.16 | 0.00 0.00 0.00 | 0.01 0.00 | -2.48 -2.48", "N3 | -1.26 2.82 -0.16 | 0.00 -0.01 0.00 | 0.01 0.00 | -2.48 -2.48", "N4 | 1.90 1.10 -2.72 | -0.04 -0.02 0.04 | 0.06 0.00 | -2.51 -2.49", "N5 | -4.40 -2.53 -0.17 | 0.03 0.02 0.01 | 0.00 0.00 | -2.48 -2.48"]}, "curves_in_HSE06": {"columns": "x | Q in u½Å | the cell's energy in eV above its own minimum, of v_N–H_i(+1) | of v_N–H_i(0). Brackets mark a point that the curve leaves out, as one charge's electrons are changing their state there or before it, and a dash one that wasn't obtained.", "points": ["-1.11 | -2.24 | 1.252 | –", "-0.82 | -1.65 | 0.967 | (3.691)", "-0.53 | -1.06 | 0.538 | 3.007", "-0.25 | -0.51 | 0.142 | 2.126", "0.00 | 0.00 | 0.000 | 1.367", "0.11 | 0.22 | 0.027 | 1.090", "0.22 | 0.45 | 0.105 | 0.849", "0.33 | 0.67 | 0.226 | 0.644", "0.44 | 0.89 | 0.381 | 0.468", "0.56 | 1.12 | 0.560 | 0.318", "0.67 | 1.34 | 0.757 | 0.192", "0.78 | 1.56 | 0.969 | 0.092", "0.89 | 1.78 | 1.198 | 0.025", "1.00 | 2.01 | 1.445 | 0.000", "1.27 | 2.54 | (2.114) | 0.185", "1.47 | 2.95 | (2.657) | 0.629", "1.68 | 3.37 | (3.251) | 1.413", "1.90 | 3.82 | – | 2.584"]}, "host_crystal": {"primitive_cell_Å": ["3.1071 0.0000 0.0000", "-1.5536 2.6908 0.0000", "0.0000 0.0000 4.9789"], "supercell_matrix": [[-4, 0, 0], [1, -2, 2], [2, 5, 0]], "nearest_image_Å": 12.4, "means_over_directions_in_r²SCAN": {"optical_permittivity": 4.24, "static_permittivity": 8.23, "mean_longitudinal_optical_phonon_meV": 113}, "masses_of_one_band_and_valley_in_HSE06": {"electron": {"density_of_states": 0.3, "harmonic_mean": 0.3}, "hole": {"density_of_states": 1.6, "harmonic_mean": 0.64}}}, "notes_on_the_results": {"notes_with_values_in_HSE06_unless_they_name_another_method": ["This v_N–H_i(+1) lies 0.04 eV above the lowest that was found at that charge. The level between the two charges' lowest states is at 2.91 eV from the valence band's edge.", "v_N–H_i(+1) is never the lowest charge (a negative U), by at least 0.27 eV: +2 and 0 are equal at 3.18 eV from the valence band's edge.", "In HSE06, DD-r²SCAN and HISS the range of the hole's barrier includes an extension from a point at which two orbitals seem to mix, which tends to be too high.", "In HSE06, DD-r²SCAN, HISS and r²SCAN an atom moves by over 0.6 Å, so one straight vibration describes the change only roughly."]}, "run_times": ["HSE06 relaxation and search for lower electronic states in our DFT code, 3 runs (160 atoms): 19 to 29 s each on one H100.", "HSE06 in our DFT code: both charges' relaxations, the points of both curves, and the searches for lower electronic states (160 atoms): 133 s on one H100.", "HSE06 relaxation of the perfect supercell, and band edges in the primitive cell, in our DFT code (160 atoms): 16 s on one H200.", "HSE06 electron–phonon couplings with the band edges in our DFT code (160 atoms): 90 s on one H100.", "DD-r²SCAN in our DFT code: both charges' relaxations, the points of both curves, and the searches for lower electronic states (160 atoms): 230 s on one H100.", "DD-r²SCAN relaxation of the perfect supercell, and band edges in the primitive cell, in our DFT code (160 atoms): 17 s on one H200.", "HISS in our DFT code: both charges' relaxations, the points of both curves, and the searches for lower electronic states (160 atoms): 196 s on one H100.", "HISS relaxation of the perfect supercell, and band edges in the primitive cell, in our DFT code (160 atoms): 34 s on one H200.", "r²SCAN in our DFT code: both charges' relaxations, the points of both curves, and the searches for lower electronic states (160 atoms): 676 s on 32 vCPUs (Intel Xeon 6975P-C).", "r²SCAN relaxation of the perfect supercell, and band edges in the primitive cell, in our DFT code (160 atoms): 12 s on one H200."]}